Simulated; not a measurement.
{"formula": "Pd8AgGe2", "space_group": "Immm", "property": "relaxed structure and formation energy", "method": {"name": "r²SCAN", "program": "dft", "known_error": "On alloys and other crystals with few anions or none in our tests, it missed measured formation enthalpies by 0.05 eV per atom and volumes by 1.5% on average. Its competing phases and elements may have used any of our builds. Put on one zero, their energies agreed within 0.13 meV per atom in nine of ten, but about one magnetic run in fifty ended in another state."}, "notes": ["A learned potential took the relaxation's first steps, and DFT finished it. No distortion of lower symmetry was looked for, except any that an order of spins or orbitals brings, so the crystal may be unstable against one.", "The hull is built from a list of measured and predicted phases of these elements, in the same method. Most of those were relaxed by a learned potential and then loosely by DFT, which in a few left the potential's cell as it was.", "In our tests the cohesive energies of 22 transition metals missed by 0.4 eV per atom on average, and a compound carries its elements' errors in proportion.", "The states at the Fermi level are averaged over about 0.1 eV.", "A label such as Pd1 counts that element's sites, in the structure's order.", "The formation energy is relative to fcc Pd (ferromagnetic in r²SCAN, unlike the real metal; the moments lower that metal by about 10 meV per Pd atom), fcc Ag and diamond Ge.", "Our list of phases has no other structure of this formula, so none was compared."], "values": {"formation_energy_eV_per_atom": -0.302, "energy_above_hull_meV_per_atom": 36, "cohesive_energy_eV_per_atom": 4.25, "band_gap_eV": 0.0, "states_at_fermi_level_per_eV_per_atom": 0.39, "unenhanced_sommerfeld_coefficient_mJ_per_K2_per_mol_of_atoms": 0.91, "density_g_per_cm3": 10.87, "volume_Å3_per_atom": 15.34, "magnetic_order": "none", "dimensions_of_bonding": 3, "is_polar": false, "nearest_neighbours_Å": {"Pd–Ge": 2.55, "Pd–Ag": 2.71}, "neighbours": {"Pd1": "2 Ge at 2.62 Å, 7 Pd (1 at 2.73, 2 at 2.80 and 4 at 2.82 Å) and 2 Ag at 2.92 Å", "Pd2": "2 Ag at 2.71 Å, 8 Pd (2 at 2.71 and 6 at 2.80 Å) and 2 Ge at 2.81 Å [cuboctahedron]", "Pd3": "3 Ge (2 at 2.55 and 1 at 2.66 Å), 8 Pd at 2.71 to 3.08 Å and 1 Ag at 2.77 Å", "Ag": "12 Pd (4 at 2.71, 4 at 2.77 and 4 at 2.92 Å) [cuboctahedron]", "Ge": "10 Pd at 2.55 to 2.81 Å"}, "shortest_distances_of_other_pairs_Å": {"Ag–Ge": 3.78}, "lowest_mixture_of_other_formulas": [{"formula": "Pd3Ge", "space_group": "Pnma", "share_of_atoms": 0.545, "formation_energy_eV_per_atom": -0.439, "structure_is_by_analogy": true}, {"formula": "Pd5Ge", "space_group": "C2/m", "share_of_atoms": 0.273, "formation_energy_eV_per_atom": -0.31, "structure_is_from": "the Materials Project"}, {"formula": "PdAg", "space_group": "R-3m", "share_of_atoms": 0.182, "formation_energy_eV_per_atom": -0.076, "structure_is_from": "the Materials Project"}], "energy_above_that_mixture_meV_per_atom": 36}, "structure": {"cell": {"a": 4.017, "b": 6.985, "c": 12.028}, "sites": [["Pd", "4g", 0, 0.3043, 0], ["Pd", "4i", 0, 0, 0.151], ["Pd", "8l", 0, 0.2206, 0.3363], ["Ag", "2b", 0, 0.5, 0.5], ["Ge", "4j", 0.5, 0, 0.3139]], "relaxed_in": "r²SCAN", "before_relaxation": {"source": "a guess, made by putting other elements into a known structure and scaling its cell", "space_group": "Immm", "cell": {"a": 4.127, "b": 7.127, "c": 11.806}, "sites": [["Pd", "4g", 0, 0.3064, 0], ["Pd", "4i", 0, 0, 0.1423], ["Pd", "8l", 0, 0.223, 0.3387], ["Ag", "2b", 0, 0.5, 0.5], ["Ge", "4j", 0.5, 0, 0.3096]]}}, "notes_on_the_results": {"notes": ["No lower state came from starting with parallel spins."]}, "run_times": {"relaxation_and_ground_state": ["The learned potential PET-MAD, first guess at the structure, which DFT may not use (11 atoms): 13 s on 4 vCPUs (Intel Xeon).", "r²SCAN single point, 5 runs (11 atoms): from 11 s (192 k-points, light settings) to 23 s (480 k-points) on 4 vCPUs, summing to 89 s.", "r²SCAN relaxation (11 atoms, 243 k-points, 5 steps): 12 s on 16 vCPUs (AMD EPYC).", "r²SCAN single point with band energies (11 atoms, 300 k-points, bands at 233 k-points): 17 s on 16 vCPUs (AMD EPYC).", "Together these used 15 vCPU-minutes."]}}